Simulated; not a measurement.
{"formula": "V5O12", "space_group": "P2_1/c", "property": "refractive index and optical absorption", "method": {"name": "r²SCAN+U by independent particles, moved to HSE06's gap, without excitons, local fields, phonons or spin–orbit coupling", "program": "dft", "known_error": "We have no test on magnets, and in our tests on 54 other crystals with direct gaps over 1.2 eV, it missed the refractive index measured below the gap by 3% on average."}, "notes": ["HSE06 can hold up moments and open a false gap in a compound that is really a metal, as many with one d electron or a mixed valence are.", "The onsets share the error of HSE06's gap. In our tests on seven magnetic oxides of Ti or V, HSE06's gap was 0.9 to 2.2 eV wider than the measured one.", "Coordinates of k are in the reciprocal axes of the conventional cell.", "The remaining notes are on the crystal's structure and ground state.", "r²SCAN+U can choose the wrong magnetic order, or give one to a crystal that really has none.", "A U can give moments to a compound with one d electron that really has none, as it does the metal SrVO₃, and VO₂, whose ions really pair."], "caution": "Some of these results are doubtful; see the notes after them.", "values": {"refractive_index_at_long_wavelengths": 2.3, "electronic_permittivity": 5.31, "refractive_index_at_589_nm": 2.62, "refractive_index_at_589_nm_by_polarisation": {"at 8° from c": 2.29, "along b": 2.77, "nearly perpendicular to the bc plane": 2.77}, "birefringence_at_long_wavelengths": 0.077, "birefringence_at_589_nm": 0.488, "abbe_number": null, "onset_of_direct_absorption_at_1_per_μm_eV": 2.0, "onset_above_band_gap_eV": 0.05, "onset_of_direct_absorption_at_10_per_μm_eV": 2.25, "direct_absorption_at_589_nm_per_μm": 8.1, "efficiency_of_an_ideal_solar_cell_0.5_μm_thick_by_direct_absorption_percent": 20.4}, "structure": {"cell": {"a": 8.919, "b": 8.957, "c": 15.287, "beta": 124.99}, "sites": [["V", "4e", 0.0394, 0.1192, 0.1414], ["V", "4e", 0.1311, 0.5316, 0.8751], ["V", "4e", 0.242, 0.6226, 0.1395], ["V", "4e", 0.3861, 0.5238, 0.6297], ["V", "4e", 0.4764, 0.2485, 0.9978], ["O", "4e", 0.0321, 0.2, 0.6677], ["O", "4e", 0.0696, 0.4932, 0.7459], ["O", "4e", 0.0613, 0.5949, 0.1441], ["O", "4e", 0.1953, 0.5713, 0.022], ["O", "4e", 0.1511, 0.5737, 0.4713], ["O", "4e", 0.2283, 0.0919, 0.1349], ["O", "4e", 0.3015, 0.1299, 0.4397], ["O", "4e", 0.302, 0.6935, 0.6648], ["O", "4e", 0.3253, 0.666, 0.9104], ["O", "4e", 0.4273, 0.5071, 0.2415], ["O", "4e", 0.4346, 0.11, 0.0642], ["O", "4e", 0.4947, 0.1713, 0.9033]], "relaxed_in": "r²SCAN+U (U = 1 eV on V)", "starting_structure": "a calculated one from the Materials Project"}, "ground_state": {"method": "r²SCAN+U", "program": "dft", "energy_above_hull_meV_per_atom": 28, "magnetic_order": "ferromagnetic", "kind_of_order_is_decided_in_this_method": false}, "notes_on_the_results": {"notes": ["Every transition is moved up by 1.25 eV, which makes the least direct gap 1.99 eV, as in HSE06. The band gap in HSE06 is 1.95 eV, and without phonons nothing is absorbed between the two.", "The transition across r²SCAN+U's least direct gap, at a point near k = (0, 0.47, 0), is weak: its Kane energy 2|p|²/m is 0.04 eV, as a mean over polarisations. Several states lie at each end, and the Kane energy is summed over those at one end. The first transition at that point whose mean Kane energy is 1 eV or more lies 1.98 eV higher.", "The polarisations' onsets lie close together: their spread, from where one reaches 1 per μm to where all do, is 0.01 eV.", "Up to 9 eV, the mean ε₂, smoothed by 0.1 eV, has peaks of 2.6 at 2.3 eV, 7.2 at 4.2 eV and 6.2 at 5.7 eV.", "Light of 589 nm lies above the direct gap, so the index there is the real part of a complex one, which we haven't tested and which can change fast with the wavelength. The mean index doesn't rise from 656 nm to 486, where it is 2.60 and 2.24, so it has no Abbe number.", "Sunlight (AM1.5G) offers 15.8 mA/cm² above the band gap of 1.95 eV, of which a film 500 nm thick on a mirror, with no reflection at its front, absorbs 13.5. With only the radiative loss of a perfect absorber with that gap, a film's efficiency would be 20.4%. That is as uncertain as the absorption near the edge.", "The shift exceeds the gap that it corrects, so the strength of the absorption near the edge is uncertain. Where that absorption is strong, the index is uncertain too, even at long wavelengths. In a magnet one shift for all transitions is crude, and those within an ion's own shell, which colour many such crystals, are missing.", "The remaining notes are on the crystal's structure and ground state.", "The magnetic order is undecided, since the lowest states are too close to rank with confidence."]}, "run_times": {"this_property": ["HSE06 single point with band energies (68 atoms, 4 k-points, bands at 8 k-points, spin-polarised): 2.4 min on 32 vCPUs (AMD EPYC).", "r²SCAN+U single point with independent-particle optics (68 atoms, 36 k-points, 309 empty bands, k·p interpolation between the k-points, spin-polarised): 67 min on 32 vCPUs (AMD EPYC).", "r²SCAN+U single point with independent-particle optics (68 atoms, 36 k-points, 1 k-point for the optics, 187 empty bands, spin-polarised): 6.3 min on 16 vCPUs (AMD EPYC).", "Together these used 39 vCPU-hours."]}}